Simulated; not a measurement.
{"formula": "VPt2Zn", "space_group": "P4/mmm", "property": "Bader charges", "method": {"name": "r²SCAN, with Bader's analysis of the density", "program": "our DFT code", "known_error": "In our tests on over 100 crystals, our DFT code's and VASP's mean charges of an element differed by 0.01 e in the median, and by about 0.3 e at most, in perchlorates, where our DFT code's match a calculation with all the electrons."}, "notes": ["A Bader charge is not an oxidation state: in a salt it's usually smaller, and in an alloy it also counts how the atoms share the space.", "Our own script averages the atoms' charges, and gives any maximum of the density on a bond between two like atoms of a non-metal or metalloid to those atoms.", "Electrons between the atoms, as in an electride, count as an atom's unless the density has a maximum there.", "The values leave out spin–orbit coupling."], "caution": "The crystal's structure or ground state is in some doubt; see the notes after the results.", "values": {"mean_charges_e": {"V": 1.23, "Pt": -0.9, "Zn": 0.57}, "mean_basin_volumes_Å3": {"V": 9.6, "Pt": 18.6, "Zn": 10.5}}, "structure": {"cell": {"a": 2.793, "c": 7.332}, "sites": [["V", "1a", 0, 0, 0], ["Pt", "2h", 0.5, 0.5, 0.2513], ["Zn", "1b", 0, 0, 0.5]], "relaxed_in": "r²SCAN", "starting_structure": "a calculated one from the Alexandria database"}, "ground_state": {"method": "r²SCAN", "program": "our DFT code", "energy_above_hull_meV_per_atom": 0, "magnetic_order": "antiferromagnetic"}, "notes_on_the_results": {"notes": ["The remaining notes are on the crystal's structure and ground state.", "Only some starts reach its moments, and DFT often gives such a metal moments that the real one lacks, so this one's may not be real.", "In its magnetic order, a distortion strains the crystal by up to 0.4%, which is averaged out in the structure that is given."]}, "run_times": {"this_property": ["Our DFT code, r²SCAN single point with Bader charges (8 atoms, 1,944 k-points, spin-polarised): 68 s on 16 vCPUs (AMD EPYC)."]}}